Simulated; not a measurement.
{"formula": "NaAg2MnCl6", "space_group": "P1", "property": "relaxed structure and formation energy", "method": {"name": "r²SCAN+U (U = 1.7 eV on Mn)", "program": "dft", "known_error": "On oxides and halides with a U in our tests, it missed measured formation enthalpies by 0.03 eV per atom and volumes by 1% on average. Its competing phases and elements may have used any of our builds. Put on one zero, their energies agreed within 0.13 meV per atom in nine of ten, but about one magnetic run in fifty ended in another state."}, "notes": ["A learned potential took the relaxation's first steps, and DFT finished it. No distortion of lower symmetry was looked for, except any that an order of spins or orbitals brings, so the crystal may be unstable against one.", "The hull is built from a list of measured and predicted phases of these elements, in the same method. Most of those were relaxed by a learned potential and then loosely by DFT, which in a few left the potential's cell as it was.", "The energies of the metals with a U, and of O₂, F₂ and Cl₂, each have a shift that is fitted to measured formation enthalpies.", "The states at the Fermi level are averaged over about 0.1 eV.", "A label such as Ag1 counts that element's sites, in the structure's order.", "The formation energy is relative to bcc Na, fcc Ag, Mn's fitted energy and Cl₂'s fitted energy.", "Our list of phases has no other structure of this formula, so none was compared.", "r²SCAN+U can choose the wrong magnetic order, or give one to a crystal that really has none."], "caution": "Some of these results are doubtful; see the notes after them.", "values": {"formation_energy_eV_per_atom": -1.184, "energy_above_hull_meV_per_atom": 21, "band_gap_eV": 0.0, "states_at_fermi_level_per_eV_per_atom": 0.19, "unenhanced_sommerfeld_coefficient_mJ_per_K2_per_mol_of_atoms": 0.46, "density_g_per_cm3": 3.6, "volume_Å3_per_atom": 23.38, "magnetic_order": "ferrimagnetic", "kind_of_order_is_decided_in_this_method": true, "net_moment_μB_per_formula_unit": 4.0, "dimensions_of_bonding": 3, "is_polar": true, "nearest_neighbours_Å": {"Mn–Cl": 2.48, "Ag–Cl": 2.53, "Na–Cl": 2.72}, "neighbours": {"Na": "6 Cl at 2.72 to 2.91 Å [NaCl₆ octahedron, angles 78 to 103°]", "Ag1": "6 Cl at 2.56 to 2.80 Å [AgCl₆ octahedron, angles 78 to 99°]", "Ag2": "6 Cl at 2.53 to 2.89 Å [AgCl₆ octahedron, uneven bonds, angles 82 to 97°]", "Mn": "6 Cl at 2.48 to 2.62 Å [MnCl₆ octahedron, angles 84 to 97°]", "Cl1, Cl3, Cl4, Cl5 and Cl6": "1 Mn at 2.53 to 2.62 Å, 2 Ag at 2.53 to 2.80 Å and 1 Na at 2.72 to 2.91 Å", "Cl2": "1 Mn at 2.48 Å, 2 Ag at 2.56 and 2.89 Å and 1 Na at 2.89 Å"}, "shortest_distances_of_other_pairs_Å": {"Ag–Mn": 3.49, "Na–Ag": 3.49}, "lowest_mixture_of_other_formulas": [{"formula": "Na2Mn3Cl8", "space_group": "R-3m", "share_of_atoms": 0.406, "formation_energy_eV_per_atom": -1.778, "structure_is_from": "the Materials Project"}, {"formula": "Ag3Cl5", "space_group": "C2/m", "share_of_atoms": 0.267, "formation_energy_eV_per_atom": -0.569, "structure_is_by_analogy": true}, {"formula": "Ag3Cl4", "space_group": "P-1", "share_of_atoms": 0.233, "formation_energy_eV_per_atom": -0.613, "structure_is_by_analogy": true}, {"formula": "Na6MnCl8", "space_group": "Fm-3m", "share_of_atoms": 0.094, "formation_energy_eV_per_atom": -2.003, "structure_is_from": "the Materials Project"}], "energy_above_that_mixture_meV_per_atom": 21}, "structure": {"cell": {"a": 6.571, "b": 6.564, "c": 7.197, "alpha": 89.73, "beta": 117.74, "gamma": 117.86}, "sites": [["Na", "1a", 0, 0, 0], ["Ag", "1a", 0.6059, 0.3085, 0.9043], ["Ag", "1a", 0.6183, 0.8142, 0.4312], ["Mn", "1a", 0.989, 0.4937, 0.4729], ["Cl", "1a", 0.0943, 0.4147, 0.1942], ["Cl", "1a", 0.1351, 0.2509, 0.7055], ["Cl", "1a", 0.4573, 0.8833, 0.6755], ["Cl", "1a", 0.5209, 0.0986, 0.2181], ["Cl", "1a", 0.779, 0.7033, 0.212], ["Cl", "1a", 0.8112, 0.5906, 0.6858]], "relaxed_in": "r²SCAN+U (U = 1.7 eV on Mn)", "before_relaxation": {"source": "a calculated one from the Alexandria database", "space_group": "P1", "cell": {"a": 6.553, "b": 6.863, "c": 6.898, "alpha": 90.47, "beta": 115.62, "gamma": 116.97}, "sites": [["Na", "1a", 0, 0, 0], ["Ag", "1a", 0.5624, 0.257, 0.8357], ["Ag", "1a", 0.5734, 0.8223, 0.3673], ["Mn", "1a", 0.9949, 0.4973, 0.4797], ["Cl", "1a", 0.1205, 0.4213, 0.2368], ["Cl", "1a", 0.1271, 0.2761, 0.6936], ["Cl", "1a", 0.4781, 0.8588, 0.7053], ["Cl", "1a", 0.5246, 0.1466, 0.2089], ["Cl", "1a", 0.8513, 0.7165, 0.2645], ["Cl", "1a", 0.86, 0.5761, 0.7133]]}}, "notes_on_the_results": {"notes": ["The crystal's relaxation moved far from the starting structure.", "Through its 6 Cl, Na shares a face with 1 Ag, edges with 3 Ag, and corners with 3 Ag and 6 Mn. Through its 6 Cl, Ag1 shares a face with 1 Mn, edges with 3 Na, and corners with 6 Ag (Ag–Cl–Ag 127 to 139°) and 3 Mn. Through its 6 Cl, Ag2 shares a face with 1 Na, edges with 3 Mn, and corners with 3 Na and 6 Ag (Ag–Cl–Ag 127 to 139°). Through its 6 Cl, Mn shares a face with 1 Ag, edges with 3 Ag, and corners with 6 Na and 3 Ag.", "Occupations of the d shells' natural orbitals, out of 1 for each spin, with U = 1.7 eV on Mn: Mn, majority 1.00 × 3, 0.99 × 2 and minority 0.10, 0.09, 0.03, 0.02 × 2.", "The electrons with a U may settle in several states, and this is the lowest that a search found in this cell.", "It has no gap, as the valence and conduction bands overlap, by at least 0.21 eV.", "The crystal comes out as a metal with its U, which suits insulators: a U favours moments, and an order of charges or orbitals that would open a gap can be missed."]}, "run_times": {"relaxation_and_ground_state": ["The learned potential PET-OMat, first guess at the structure, which DFT may not use (10 atoms): 9 s on 4 vCPUs (AMD EPYC).", "r²SCAN+U single point, 4 runs (10 atoms, spin-polarised): from 22 s (3×3×3 k-mesh, light settings) to 42 s (48 k-points) on 4 vCPUs (Intel Xeon), summing to 2.2 min.", "r²SCAN+U single point, 47 runs (spin-polarised): from 9 s (10 atoms, 100 k-points, light settings) to 4.0 min (20 atoms, 224 k-points) on 16 vCPUs, summing to 24 min.", "r²SCAN+U search for the lowest filling of the orbitals, 2 runs (10 atoms, 12 k-points, spin-polarised, light settings): 28 to 36 s each on 4 vCPUs (Intel Xeon).", "r²SCAN+U relaxation, 4 runs (spin-polarised): from 36 s (20 atoms, 90 k-points, 2 steps) to 2.4 min (20 atoms, 48 k-points, 11 steps) on 16 vCPUs, summing to 5.0 min.", "r²SCAN+U single point with band energies, 4 runs (10 atoms, 448 k-points, spin-polarised): from 92 s (bands at 15 k-points) to 2.7 min (bands at 484 k-points) on 16 vCPUs (Intel Xeon), summing to 8.2 min.", "Together these used 10 vCPU-hours."]}}